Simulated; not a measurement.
{"formula": "AgCu2MgO2(SeO4)2", "space_group": "P1", "property": "band gap and magnetic moments under pressure", "method": {"name": "r²SCAN, from cells of slightly less and more volume with the shape and atoms relaxed, at 0 K", "program": "dft", "known_error": "In our tests of r²SCAN on nine mostly stiff crystals without moments, the gap's dE/d ln V was on average 1.0 eV from the measured one and its dE/dP 7 meV per GPa, though a soft crystal's error per GPa can be many times that, and those tests say nothing of a magnet's slopes."}, "notes": ["The remaining notes are on the crystal's structure and ground state.", "r²SCAN binds monovalent Cu in oxides too weakly against divalent Cu and the metal, by about 0.1 eV for each Cu atom in our test against measurement. So it makes Cu₂O unstable against CuO and Cu, though the real one is stable.", "r²SCAN can choose the wrong magnetic order, or give one to a crystal that really has none."], "caution": "Some of these results are doubtful; see the notes after them.", "structure": {"cell": {"a": 5.758, "b": 5.945, "c": 7.307, "alpha": 101.89, "beta": 100.67, "gamma": 113.95}, "sites": [["Ag", "1a", 0, 0, 0], ["Cu", "1a", 0.0933, 0.1413, 0.5744], ["Cu", "1a", 0.5907, 0.6344, 0.5561], ["Mg", "1a", 0.0265, 0.5434, 0.3927], ["Se", "1a", 0.506, 0.9392, 0.244], ["Se", "1a", 0.6758, 0.3255, 0.8627], ["O", "1a", 0.2709, 0.4853, 0.5942], ["O", "1a", 0.3163, 0.0814, 0.271], ["O", "1a", 0.3482, 0.1734, 0.8133], ["O", "1a", 0.399, 0.7078, 0.3558], ["O", "1a", 0.4936, 0.8121, 0.0238], ["O", "1a", 0.7752, 0.5667, 0.7606], ["O", "1a", 0.7856, 0.1244, 0.7729], ["O", "1a", 0.8157, 0.1637, 0.3751], ["O", "1a", 0.823, 0.4652, 0.0982], ["O", "1a", 0.9027, 0.7832, 0.5004]], "relaxed_in": "r²SCAN", "starting_structure": "a calculated one from the Materials Project"}, "values": {"gap_slope_with_pressure_meV_per_GPa": -16.1, "gap_slope_with_log_volume_eV": 0.69, "least_direct_gap_slope_with_log_volume_eV": 0.46, "log_moment_slope_with_log_volume": 0.17, "hydrostatic_bulk_modulus_GPa": 43.1}, "ground_state": {"method": "r²SCAN", "program": "dft", "energy_above_hull_meV_per_atom": 108, "band_gap_eV": 0.42, "magnetic_order": "antiferromagnetic", "kind_of_order_is_decided_in_this_method": false}, "notes_on_the_results": {"notes": ["With 2% less and more volume (steps of 0.02 in ln V), and the shape and atoms relaxed, in the same magnetic order, the pressure changes by +0.90 and −0.82 GPa, which is a bulk modulus of 43.1 GPa. Each 1% of volume changes a by 0.30%, b by 0.35% and c by 0.30%, and the angles too.", "The r²SCAN gap changes by −14 meV when squeezed and by +13 meV when stretched, so dE/d ln V is 0.69 eV and dE/dP is −16.1 meV per GPa.", "The least direct gap changes by −8 meV when squeezed and by +11 meV when stretched, so its dE/d ln V is 0.46 eV and its dE/dP is −10.8 meV per GPa.", "The integral of the spin density's size, which is 0.07 μB per atom, changes by −0.42% when squeezed and by +0.27% when stretched, so d ln m/d ln V is 0.17.", "A slope of under 1 eV in the volume is within the method's error, so even its sign is unsure.", "The remaining notes are on the crystal's structure and ground state.", "The crystal's relaxation began in space group Cm with 16 atoms in the primitive cell, and didn't keep that symmetry.", "Against the structure on which the magnetic orders were first compared, the lowest one's relaxation strains the crystal by up to 4.7% and shifts atoms by up to 0.51 Å.", "Without a U, the gap in r²SCAN of a compound with moments on an open d shell can be several times too narrow."]}, "run_times": {"this_property": ["r²SCAN relaxation in a fixed cell, 11 runs (32 atoms, 105 k-points, spin-polarised): from 2.8 min (4 steps) to 5.0 min (8 steps) on 16 vCPUs, summing to 42 min.", "r²SCAN single point with band energies, 3 runs (32 atoms, 105 k-points, spin-polarised): from 1.8 min (bands at 79 k-points) to 2.2 min (bands at 84 k-points) on 16 vCPUs (AMD EPYC), summing to 5.9 min.", "Together these used 13 vCPU-hours."]}}